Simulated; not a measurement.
{"property": "binding energies and charge levels of a defect pair", "host": "α-quartz SiO₂", "formula": "SiO2", "space_group": "P3_221", "defect": "As on a site of Si next to F on a site of O", "symbol": "As_Si–F_O", "method": "The defects' values and the gaps are calculated by DFT, and not measured. The main ones are the hybrid HSE06's, with PBE0's and r²SCAN's beside them where those were obtained. The program is the DFT code, a plane-wave PAW code, at 420 eV, with one mean-value k-point in each supercell. In every functional the cell is held at r²SCAN's lattice, and the host's sites and the distances between them are r²SCAN's. At each charge r²SCAN relaxed many starts in the small cell (sites, bonds made or broken, spins and random moves), and the best of those in the main cell. HSE06 then relaxed the best few at the charges that might be stable, with further starts where a carrier might settle on one atom. PBE0, whose gap is wider, relaxed HSE06's lowest states again. Charged cells have Kumagai and Oba's correction (Phys. Rev. B 89, 195205), by our own code, with the static permittivity. Band edges are the perfect crystal's in the same functional, a hybrid's from a coarse mesh plus r²SCAN's change to a fine one, and they aren't shifted to the measured gap. As a check of the size, r²SCAN's lowest structures were relaxed again in the large cell. There is no spin–orbit coupling, dispersion term or vibrational energy. Each run's spin is collinear and fixed. Open shells with no net spin were tried only on dangling bonds in a covalent crystal, or where some moments had turned over by themselves. Holes on separate anions were mostly tried only with parallel spins, so their net spin is undecided.", "known_error": "Against 60 measured levels of pairs, most of them in Si and none a deep one in an oxide, this method's HSE06 missed by 0.09 eV on average and by at most 0.42, so close levels or spins may be in the wrong order, and 14 of the 60 came out metastable or at or beyond a band's edge. Against 18 measured binding energies HSE06 missed by 0.21 eV on average and by at most 0.74, nearly always binding too strongly. Other functionals' values weren't checked against measurements. Levels in wide-gap oxides and nitrides are probably less sure, since they move with the share of exact exchange. The large cell moved about 95% of r²SCAN's levels and bindings by 0.09 eV or less, though it tends to move a layered host's further. Searching 61 defects again, with three times the random moves, found a lower state in HSE06 for 5 of them, by 0.2 to 0.5 eV, and at 7 of 183 stable charges.", "definitions": "The two parts are nearest neighbours of their kinds of site, and an interstitial lies beside its partner or on an atom beside it. A binding energy is the separate parts' energy less the pair's, so it's positive where they attract. At a fixed charge the parts share it in the cheapest way that their counted states allow, which may leave a hole (h⁺) or an electron (e⁻) to the crystal. At a given Fermi level each has its own stable charge, and electrons come and go at that level. A neutral defect is the lowest of its neutral state and its charged ones with their carriers given to the crystal, at the band's edge or self-trapped. Each charge has the lowest sites, shape and spin that were found for it, so a level may join states on unlike sites. Levels are thermodynamic. Stable charges, structures and unlabelled values are HSE06's. A level at or just beyond an edge is of a localised state, and may lie inside the real gap, above all where HSE06's is too narrow. Another functional's values are for the same charges, from its own valence band, and may lie outside its own gap. They're left out where no such state was obtained in it, or its lowest isn't counted. A state isn't counted if a carrier has over 30% of its weight spread on the far half of the atoms, so shallow, hydrogen-like levels are missing, and such a donor or acceptor shows as charged across the gap. Nor is one in which the host breaks down at an extreme charge, by joining its anions with more holes than the parts bring or by further atoms leaving their sites, though most that have a milder charge's shape do count, as do most pairs with v_O at +2. Such states weren't searched in full. A state's energy is its cell's less the perfect cell's, with its electrons exchanged at the valence band's top and no reservoir for its atoms. Its nearest atoms are in Å from its middle. An atom's moment is the spin in its share of the cell, which can be a neighbour's dangling bond's. A small v is a vacancy.", "notes_with_values_in_HSE06_unless_they_name_another_method": ["Some of these results are doubtful; see the notes after them."], "band_gap_eV": {"HSE06": 7.78, "PBE0": 8.55, "r2SCAN": 6.6}, "binding_energies": {"at_fixed_charge": [{"reaction": "As_Si(+1) + F_O(+1) → As_Si–F_O(+2)", "binding_eV": {"HSE06": -1.06, "PBE0": -1.06, "r2SCAN": -1.04, "r2SCAN_in_the_large_cell": -1.08}}, {"reaction": "As_Si(-1) + F_O(+1) → As_Si–F_O(0)", "binding_eV": {"HSE06": 4.15, "PBE0": 4.15, "r2SCAN": 4.1, "r2SCAN_in_the_large_cell": 4.13}}, {"reaction": "As_Si(-1) + F_O(-1) → As_Si–F_O(-2)", "binding_eV": {"HSE06": 0.58, "PBE0": 0.58, "r2SCAN": 0.59, "r2SCAN_in_the_large_cell": 0.66}}], "by_fermi_level_in_HSE06": [{"fermi_level": "the valence band's top", "reaction": "As_Si(+1) + F_O(+1) → As_Si–F_O(+2)", "binding_eV": {"HSE06": -1.06}}, {"fermi_level": "mid-gap", "reaction": "As_Si(+1) + F_O(+1) + 2 e⁻ → As_Si–F_O(0)", "binding_eV": {"HSE06": 3.16}}, {"fermi_level": "the conduction band's bottom", "reaction": "As_Si(-1) + F_O(-1) → As_Si–F_O(-2)", "binding_eV": {"HSE06": 0.58}}], "between_neutral_defects_in_HSE06": {"binding_eV": {"HSE06": 5.28}, "with_their_carriers_in_the_crystal": []}}, "stable_charges_in_HSE06": [2, 0, -2], "charge_transition_levels": [{"transition": "(+2/0)", "above_valence_band_eV": {"HSE06": 1.78, "PBE0": 2.17, "r2SCAN": 0.89, "r2SCAN_in_the_large_cell": 0.87}, "below_conduction_band_in_HSE06_eV": 6.0}, {"transition": "(0/-2)", "above_valence_band_eV": {"HSE06": 6.97, "PBE0": 7.36, "r2SCAN": 6.07, "r2SCAN_in_the_large_cell": 6.04}, "below_conduction_band_in_HSE06_eV": 0.82}], "levels_of_metastable_charges_between": [{"transition": "(+2/+1)", "above_valence_band_eV": {"HSE06": 1.83, "r2SCAN": 0.81}, "below_conduction_band_in_HSE06_eV": 5.95}, {"transition": "(+1/0)", "above_valence_band_eV": {"HSE06": 1.73, "r2SCAN": 0.97}, "below_conduction_band_in_HSE06_eV": 6.05}, {"transition": "(0/-1)", "above_valence_band_eV": {"HSE06": 7.5, "r2SCAN": 6.54}, "below_conduction_band_in_HSE06_eV": 0.28}, {"transition": "(-1/-2)", "above_valence_band_eV": {"HSE06": 6.43, "r2SCAN": 5.6}, "below_conduction_band_in_HSE06_eV": 1.35}], "parts_alone": {"As_Si": {"stable_charges_in_HSE06": [1, -1], "charge_transition_levels": [{"transition": "(+1/-1)", "above_valence_band_eV": {"HSE06": 4.39, "PBE0": 4.78, "r2SCAN": 3.46, "r2SCAN_in_the_large_cell": 3.47}, "below_conduction_band_in_HSE06_eV": 3.39}], "levels_of_metastable_charges_between": [{"transition": "(+1/0)", "above_valence_band_eV": {"HSE06": 4.45, "PBE0": 4.84, "r2SCAN": 3.43, "r2SCAN_in_the_large_cell": 3.41}, "below_conduction_band_in_HSE06_eV": 3.34}, {"transition": "(0/-1)", "above_valence_band_eV": {"HSE06": 4.33, "PBE0": 4.72, "r2SCAN": 3.5, "r2SCAN_in_the_large_cell": 3.53}, "below_conduction_band_in_HSE06_eV": 3.45}]}, "F_O": {"stable_charges_in_HSE06": [1, -1], "charge_transition_levels": [{"transition": "(+1/-1)", "above_valence_band_eV": {"HSE06": 5.18, "PBE0": 5.58, "r2SCAN": 4.31, "r2SCAN_in_the_large_cell": 4.31}, "below_conduction_band_in_HSE06_eV": 2.6}], "levels_of_metastable_charges_between": [{"transition": "(+1/0)", "above_valence_band_eV": {"HSE06": 5.45, "PBE0": 5.85, "r2SCAN": 4.51, "r2SCAN_in_the_large_cell": 4.53}, "below_conduction_band_in_HSE06_eV": 2.33}, {"transition": "(0/-1)", "above_valence_band_eV": {"HSE06": 4.91, "PBE0": 5.3, "r2SCAN": 4.1, "r2SCAN_in_the_large_cell": 4.08}, "below_conduction_band_in_HSE06_eV": 2.88}]}}, "states": [{"method": "HSE06", "charge": 2, "stable_for_fermi_levels_eV": [0.0, 1.78], "net_spin_μB": 0, "structure": "One Si lies between the sites, with 4 O at 1.58 to 1.81 Å. One F lies on a 2-fold site of O, with 1 As at 1.66 Å, 9 O at 2.62 to 3.37 Å and 1 Si at 3.09 Å. One As lies on a 4-fold site of Si, with 3 O at 1.65 to 1.66 Å and 1 F at 1.66 Å. A 4-fold site of Si is empty, 1.40 Å from the Si, 1.69 Å from the F and 3.20 Å from the As.", "energy_eV": {"HSE06": -4460.192}, "of_which_Kumagai_Oba_correction_eV": 1.415, "nearest_atoms": ["Si 1.63 -0.42 1.50", "F -0.37 0.31 -0.73", "As -1.91 0.14 -1.34", "O 2.36 -0.34 0.11", "O 0.51 -1.54 1.55", "O 1.03 0.98 1.99", "O -2.32 1.64 -1.88", "O -2.81 -0.36 -0.04", "O -1.89 -1.00 -2.54", "O 2.94 -0.76 2.71"], "next_state_found": {"method": "HSE06", "higher_by_eV": {"HSE06": 0.43}, "net_spin_μB": 0, "structure": "One As lies between the sites, with 4 O at 1.64 to 1.85 Å. One F lies on a 2-fold site of O, with 1 Si at 1.59 Å. A 4-fold site of Si is empty, 1.38 Å from the As and 1.75 Å from the F. Those two atoms are 3.13 Å apart."}}, {"method": "HSE06", "charge": 1, "stable_for_fermi_levels_eV": null, "net_spin_μB": 1, "structure": "One F lies on a 2-fold site of O, with 1 Si at 1.58 Å. One As lies between the sites, with 3 O at 1.69 to 1.71 Å. A 4-fold site of Si is empty, 1.85 Å from the F and 1.13 Å from the As. Those two atoms are 2.97 Å apart. Its largest moments, in μB, are 0.41 on As, 0.15 on O, 0.14 on O and 0.14 on O.", "energy_eV": {"HSE06": -4458.358}, "of_which_Kumagai_Oba_correction_eV": 0.406}, {"method": "HSE06", "charge": 0, "stable_for_fermi_levels_eV": [1.78, 6.97], "net_spin_μB": 0, "structure": "One As lies between the sites, with 3 O at 1.74 to 1.78 Å. One F lies 0.39 Å from a 2-fold site of O, with 1 Si at 1.57 Å. A 4-fold site of Si is empty, 1.37 Å from the As and 1.89 Å from the F. Those two atoms are 3.26 Å apart.", "energy_eV": {"HSE06": -4456.627}, "of_which_Kumagai_Oba_correction_eV": 0, "nearest_atoms": ["As 0.18 -1.39 0.65", "F -0.26 1.54 -0.70", "O -1.19 -0.34 0.92", "Si -1.34 1.92 -1.77", "O 1.45 -0.16 0.89", "O 0.16 -1.32 -1.13"], "next_state_found": {"method": "HSE06", "higher_by_eV": {"HSE06": 0.08}, "net_spin_μB": 0, "structure": "One As lies between the sites, with 3 O at 1.76 to 1.79 Å. One F lies 0.47 Å from a 2-fold site of O, with 1 Si at 1.56 Å. A 4-fold site of Si is empty, 1.18 Å from the As and 1.97 Å from the F. Those two atoms are 3.15 Å apart."}}, {"method": "HSE06", "charge": -1, "stable_for_fermi_levels_eV": null, "net_spin_μB": 1, "structure": "One O lies between the sites, with 1 Si at 1.57 Å and 1 As at 1.91 Å. One As lies 0.95 Å from a 4-fold site of Si, with 3 O at 1.82 to 2.04 Å. One F lies 0.36 Å from a 2-fold site of O, with 1 Si at 1.57 Å. A 2-fold site of O is empty, 1.13 Å from the O, 1.20 Å from the As and 2.98 Å from the F. Its largest moments, in μB, are 0.67 on As.", "energy_eV": {"HSE06": -4449.123}, "of_which_Kumagai_Oba_correction_eV": 0.307}, {"method": "HSE06", "charge": -2, "stable_for_fermi_levels_eV": [6.97, 7.78], "net_spin_μB": 0, "structure": "One O lies between the sites, with 2 Si at 1.61 to 1.80 Å. One As lies 0.31 Å from a 4-fold site of Si, with 2 O at 1.82 Å and 1 Si at 2.50 Å. One F lies between the sites, with 1 Si at 1.72 Å. A 2-fold site of O is empty, 3.84 Å from the O, 1.31 Å from the As and 1.53 Å from the F. A 2-fold site of O is empty, 1.52 Å from the O, 1.69 Å from the As and 3.25 Å from the F. The two empty sites are 2.62 Å apart. Of the host's other atoms, these have drawn together: Si–Si from 3.06 to 2.49 Å.", "energy_eV": {"HSE06": -4442.694}, "of_which_Kumagai_Oba_correction_eV": 1.19, "nearest_atoms": ["O 2.15 -0.95 0.43", "As -0.81 -0.67 -0.03", "F -0.73 1.86 -0.66", "Si -2.00 1.02 -1.45", "Si 2.14 -1.29 2.00", "Si 3.94 -1.01 0.31", "O -0.82 -2.05 -1.20", "O -1.94 -1.51 1.12", "O 3.75 -1.54 1.96"], "next_state_found": {"method": "HSE06", "higher_by_eV": {"HSE06": 0.08}, "net_spin_μB": 0, "structure": "One O lies between the sites, with 2 Si at 1.61 to 1.82 Å. One As lies 0.46 Å from a 4-fold site of Si, with 2 O at 1.80 to 1.85 Å and 1 Si at 2.49 Å. One F lies between the sites, with 1 Si at 1.68 Å. A 2-fold site of O is empty, 4.00 Å from the O, 1.22 Å from the As and 1.43 Å from the F. A 2-fold site of O is empty, 1.51 Å from the O, 1.72 Å from the As and 3.47 Å from the F. The two empty sites are 2.62 Å apart. Of the host's other atoms, these have drawn together: Si–Si from 3.06 to 2.49 Å."}}], "search": {"charges_tried": [-4, -3, -2, -1, 0, 1, 2], "r2SCAN_relaxations_in_the_small_cell": 415, "r2SCAN_relaxations_in_the_main_cell": 57, "HSE06_relaxations": 22}, "host_crystal": {"lattice": "relaxed in r²SCAN", "primitive_cell_Å": ["4.9208 0.0000 0.0000", "-2.4604 4.2615 0.0000", "0.0000 0.0000 5.4165"], "atoms_Å": ["Si 2.3079 0.0000 3.6110", "Si -1.1539 1.9987 1.8055", "Si 1.3064 2.2628 0.0000", "O -1.0889 3.1153 2.9720", "O 0.3069 1.7608 1.1665", "O 0.7820 3.6469 4.7775", "O 3.2424 0.6146 2.4444", "O 1.3715 1.1462 4.2499", "O 2.7673 2.5007 0.6389"], "static_permittivity_in_r2SCAN_xx_yy_zz": [4.4, 4.4, 4.6], "supercells": {"small": {"atoms": 72, "nearest_image_Å": 10.1}, "main": {"atoms": 144, "nearest_image_Å": 13, "matrix": [[-2, 1, 0], [-2, -3, 0], [2, 1, 2]], "k_point": [0.23, -0.23, -0.25]}, "large": {"atoms": 288, "nearest_image_Å": 16.9}}}, "notes_on_the_results": {"notes_with_values_in_HSE06_unless_they_name_another_method": ["F_O(0) has more of the host's atoms off their sites than at +1, so its further carriers may be held by the rearranged host as much as by the defect."]}, "run_times": ["search of many r²SCAN relaxations, four at a time, in the small cell, 11 runs (72 atoms): 710 to 1,552 s each on 16 vCPUs (AMD EPYC).", "r²SCAN relaxation, in the main cell, 58 runs: 29 to 335 s each on 8 vCPUs (AMD EPYC, Intel Xeon).", "HSE06 band edges, in the primitive cell (9 atoms): 14 s on 32 vCPUs (AMD EPYC).", "r²SCAN band edges, in the primitive cell, 2 runs (9 atoms): 5 to 16 s each on 32 vCPUs (AMD EPYC).", "HSE06 relaxation, in the main cell, 23 runs: 5 to 15 s each on one H100.", "r²SCAN relaxation, in the large cell: 27 s on 32 vCPUs (AMD EPYC).", "r²SCAN relaxation, in the large cell, 3 runs: 6 s each on one H100.", "PBE0 relaxation, in the main cell, 4 runs: 5 to 6 s each on one H100.", "PBE0 band edges, in the primitive cell (9 atoms): 12 s on 32 vCPUs (AMD EPYC)."]}